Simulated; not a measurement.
{"formula": "Sc2Mn3Si4", "space_group": "P2_1/c", "property": "Bader charges", "method": {"name": "r²SCAN, with Bader's analysis of the density", "program": "our DFT code", "known_error": "In our tests on over 100 crystals, our DFT code's and VASP's mean charges of an element differed by 0.01 e in the median, and by about 0.3 e at most, in perchlorates, where our DFT code's match a calculation with all the electrons."}, "notes": ["Sites are numbered by element in the order of the structure's list, and are given only where an element's atoms differ by 0.05 e or more.", "A Bader charge is not an oxidation state: in a salt it's usually smaller, and in an alloy it also counts how the atoms share the space.", "Our own script averages the atoms' charges, and gives any maximum of the density on a bond between two like atoms of a non-metal or metalloid to those atoms.", "Electrons between the atoms, as in an electride, count as an atom's unless the density has a maximum there.", "The remaining notes are on the crystal's structure and ground state.", "r²SCAN can give a metal moments that are too large, or that the real one lacks, and can choose the wrong order."], "values": {"mean_charges_e": {"Sc": 1.48, "Mn": 0.29, "Si": -0.96}, "charges_of_unlike_sites_e": {"Mn1": 0.34, "Mn2": 0.26, "Si1": -0.89, "Si2": -1.02}, "mean_basin_volumes_Å3": {"Sc": 10.6, "Mn": 12.2, "Si": 18.2}}, "structure": {"cell": {"a": 6.507, "b": 6.564, "c": 6.488, "beta": 109.33}, "sites": [["Sc", "4e", 0.3117, 0.1722, 0.4383], ["Mn", "2a", 0, 0, 0], ["Mn", "4e", 0.2579, 0.6586, 0.2524], ["Si", "4e", 0.006, 0.6337, 0.8706], ["Si", "4e", 0.408, 0.5459, 0.6331]], "relaxed_in": "r²SCAN", "starting_structure": "a calculated one from the Alexandria database"}, "ground_state": {"method": "r²SCAN", "program": "our DFT code", "energy_above_hull_meV_per_atom": 9, "magnetic_order": "antiferromagnetic"}, "run_times": {"this_property": ["Our DFT code, r²SCAN single point with Bader charges (36 atoms, 180 k-points, spin-polarised): 99 s on 16 vCPUs (AMD EPYC)."]}}